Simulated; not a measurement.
{"formula": "Nb3Cr3N", "space_group": "Fd-3m", "property": "dilute substitutional solute", "of": {"solute": "Cu"}, "method": {"name": "r²SCAN supercell, relaxed in a fixed cell and corrected for its strain", "program": "dft", "known_error": "In pure non-magnetic metals, plain r²SCAN missed 22 measured heats of solution by 0.13 eV on average and up to 0.5, 32 changes of volume by 0.6 Å³ and up to 3.8, with transition metals' the worst, and 18 bindings with a vacancy by 0.07 eV and up to 0.2, and all three heats at saturation were 0.3 to 0.7 eV too high; no compound was checked; no magnet was checked in this functional."}, "notes": ["One atom of Cu took the place of one of Cr or Nb or N in a ferrimagnetic supercell of 56 atoms that repeats every 8.1 Å, and the atoms were relaxed in the fixed cell. Each of four unlike sites was calculated.", "An element's sites are numbered in the order in which the structure lists them.", "The remaining notes are on the crystal's structure and ground state.", "r²SCAN can give a metal moments that are too large, or that the real one lacks, and can choose the wrong order.", "r²SCAN puts the magnetic metals Cr, Fe and Co too low in energy beside many of their compounds, so this crystal's energy above the hull may be too high."], "caution": "Some of these results are doubtful; see the notes after them.", "structure": {"origin_choice": 2, "cell": {"a": 11.461}, "sites": [["Nb", "48f", 0.4326, 0.125, 0.125], ["Cr", "16c", 0, 0, 0], ["Cr", "32e", 0.2039, 0.2039, 0.2039], ["N", "16d", 0.5, 0.5, 0.5]], "relaxed_in": "r²SCAN", "starting_structure": "a calculated one from the Materials Project"}, "values": {"replaces": "Cr", "site": ["Cr", "32e", 0.2039, 0.2039, 0.2039], "heat_of_solution_from_its_element_eV": 0.12, "chemical_potential_of_the_replaced_atom_for_that_heat_from_its_element_eV": 0.0, "heat_of_solution_at_saturation_eV": 0.25, "change_of_volume_Å3_per_solute_atom": -0.1}, "ground_state": {"method": "r²SCAN", "program": "dft", "energy_above_hull_meV_per_atom": 107, "magnetic_order": "ferrimagnetic"}, "notes_on_the_results": {"notes": ["Its heat of solution on Cr2 is 0.12 eV, counted from fcc Cu (space group Fm-3m). By these energies the host lies above a mixture of other phases, and so can't grow in equilibrium. The conditions that those would set stand in for its growth, with a chemical potential, counted from the element at 0 K, of 0.00 eV for Cr. The heat would be 0.45 eV on Cr1, 2.19 eV on Nb and 2.93 eV on N. At saturation the heat on Cr2 is 0.25 eV, with chemical potentials, counted from the elements at 0 K, of −0.13 eV for Cu and 0.00 eV for Cr, in equilibrium with elemental Cr, elemental Nb, solid Nb₂N from the Materials Project and solid Nb₄Cu₂N (structure by analogy). That heat depends on how stable solid Nb₄Cu₂N really is, for which only a predicted structure was used. The higher the heat at saturation, the less dissolves. The host lies 107 meV per atom above its competing phases of other formulas, and is taken as level with them for the chemical potentials, which is a convention: setting them by the host and some of those phases could move a heat by many times that much.", "With the Cu on Cr2, relaxing moves the nearest atoms: 6 Cr by 0.01 Å outwards on average; 6 Nb by 0.02 Å outwards. The Cu ends 0.08 Å off the site, and as nearest neighbours has 6 Cr at 2.52 to 2.60 Å and 6 Nb at 2.74 to 2.93 Å. By the cell's stress and the host's bulk modulus, each atom of Cu would hardly change the crystal's volume, by −0.1 Å³. The Cu has next to no moment. It changes the crystal's net moment by −0.83 μB.", "On Cr1 the Cu would change the volume by −0.9 Å³, and has 6 Cr at 2.49 Å and 6 Nb at 2.89 Å. On Nb it would change the volume by −3.2 Å³, and has 2 N at 2.35 Å and 6 Cr at 2.69 to 2.81 Å.", "With the Cu on N, a check fails. It changes the moments of atoms over 5.7 Å away by up to 0.4 μB, so the supercell has left the crystal's magnetic state. That bears only on a much dearer site's figure.", "No site between the atoms was calculated. Each cell was relaxed again after the Cu had been pushed 0.3 Å off its place, so that no symmetry could hold it. That lowered the cell's energy by 0.50 eV for the lone Cu on N, and the results above are for that form. A lower form may still have been missed. Zero-point motion and the entropy of vibrations are left out."]}, "run_times": {"this_property": ["Choice of a supercell: 2 s on 16 vCPUs (AMD EPYC).", "r²SCAN single point, 18 runs (spin-polarised): from 37 s (56 atoms, 25 k-points) to 13 min (56 atoms, 196 k-points) on 16 vCPUs, summing to 68 min.", "r²SCAN relaxation in a fixed cell, 13 runs (56 atoms, 25 k-points, spin-polarised): from 43 s (4 steps) to 4.0 min (8 steps) on 16 vCPUs, summing to 29 min.", "Together these used 26 vCPU-hours.", "Its runs, timed or not, include those on the perfect crystal, but not any shared ones behind its elements' energies and its competing phases."]}}